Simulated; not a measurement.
{"formula": "InGa2Bi2", "space_group": "P4/mbm", "property": "electric field gradients and quadrupole couplings", "method": {"name": "r²SCAN+rVV10", "program": "dft", "known_error": "In our tests on 74 crystals, 83 quadrupole couplings of various elements lay typically 10% from the measured ones, and within 25% four times in five, though small ones can be far off."}, "notes": ["The gradients are for atoms at rest. Vzz is the tensor's principal value of largest size. A coupling is the size of eQVzz/h, for the isotope's tabulated quadrupole moment Q (Stone, IAEA, INDC(NDS)-0833, 2021, and for Bi arXiv:2503.19488). The gradients are calculated with harder PAW data than usual, which can change the gradients at elements other than Bi by about a tenth.", "Spin–orbit coupling is left out, which can move the gradients at and beside In and Bi. In our tests it moved some heavy elements' by next to nothing, and Bi's in Bi₂Se₃ by over half."], "caution": "Some of these results are doubtful; see the notes after them.", "values": {"sites": {"In": {"Vzz_1e21_V_per_m2": 3.55, "asymmetry": 0.0, "isotope": "115In", "quadrupole_coupling_size_MHz": 66.3, "highest_NQR_line_MHz": 11.0}, "Ga": {"Vzz_1e21_V_per_m2": -0.71, "asymmetry": 0.82, "isotope": "69Ga", "quadrupole_coupling_size_MHz": 2.94, "highest_NQR_line_MHz": 1.62}, "Bi": {"Vzz_1e21_V_per_m2": -23.7, "asymmetry": 0.43, "Vzz_axis": "at right angles to c", "isotope": "209Bi", "quadrupole_coupling_size_MHz": 242, "highest_NQR_line_MHz": 39.7}}}, "structure": {"cell": {"a": 8.178, "c": 3.819}, "sites": [["In", "2a", 0, 0, 0], ["Ga", "4g", 0.1303, 0.6303, 0], ["Bi", "4h", 0.3398, 0.8398, 0.5]], "relaxed_in": "r²SCAN+rVV10", "starting_structure": "a calculated one from the Alexandria database"}, "ground_state": {"method": "r²SCAN+rVV10", "program": "dft", "energy_above_hull_meV_per_atom": 174, "magnetic_order": "none"}, "notes_on_the_results": {"notes": ["By Löwdin's projections, Bi's p orbital along the axis of Vzz holds 1.06 electrons, and the two across it 0.93 each on average. These counts move charge from anions to cations, so they compare only between sites with like neighbours, and to about 0.03 electron. In our tests an imbalance of under 0.2 electron followed the gradient poorly.", "At In and Ga, a coarser mesh of k-points may change the gradient by up to a quarter, or by 0.04 × 10²¹ V/m² where it is small.", "Where the asymmetry is near 1, Vzz's sign and axis say little."]}, "run_times": {"this_property": ["r²SCAN+rVV10 single point with electric field gradients, 2 runs (10 atoms, 800 eV cutoff): 36 s (704 k-points) and 76 s (1,470 k-points) on 16 vCPUs (AMD EPYC).", "r²SCAN+rVV10 single point (10 atoms, 350 k-points): 20 s on 4 vCPUs (AMD EPYC).", "Together these used 31 vCPU-minutes."]}}